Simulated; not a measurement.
{"formula": "NaLiCl2", "space_group": "P4/mmm", "property": "effective masses", "method": {"name": "r²SCAN without spin–orbit coupling or phonons, as the bare bands' conductivity masses, averaged over each edge's carriers at 300 K", "program": "The DFT code and BoltzTraP2 26.3.1", "known_error": "In our tests against HSE06 with spin–orbit coupling, r²SCAN's mean masses were 8% off for the electrons of 12 semiconductors and 13% off for the holes of nine, which were mostly too light."}, "notes": ["A carrier's mass is the harmonic mean over directions.", "The distance to the next band is the least at one k-point, among the states within 0.1 eV of the edge.", "Spin–orbit coupling splits a degenerate valence top, and can make the holes' density-of-states mass lighter.", "The remaining notes are on the crystal's structure and ground state.", "The gap of a halide in r²SCAN is typically 25 to 35% too narrow, by our tests."], "values": {"electron_mass_mₑ": 0.45, "electron_density_of_states_mass_mₑ": 0.44, "effective_density_of_conduction_states_at_300_K_per_cm3": 7.3e+18, "conduction_bottom_at": "Γ", "distance_to_the_next_conduction_band_eV": 2.06, "hole_mass_mₑ": 2.6, "hole_masses_by_direction_mₑ": {"in the ab plane": 2.6, "along c": 2.6}, "hole_density_of_states_mass_mₑ": 7.1, "effective_density_of_valence_states_at_300_K_per_cm3": 4.8e+20, "valence_top_at": "Γ", "distance_to_the_next_valence_band_eV": 0.0}, "structure": {"cell": {"a": 3.82, "c": 5.399}, "sites": [["Na", "1a", 0, 0, 0], ["Li", "1d", 0.5, 0.5, 0.5], ["Cl", "1b", 0, 0, 0.5], ["Cl", "1c", 0.5, 0.5, 0]], "relaxed_in": "r²SCAN", "starting_structure": "a calculated one from the Alexandria database"}, "ground_state": {"method": "r²SCAN", "program": "dft", "energy_above_hull_meV_per_atom": 34, "magnetic_order": "none"}, "notes_on_the_results": {"notes": ["Two bands meet at the valence top, to within 5 meV."]}, "run_times": {"this_property": ["r²SCAN single point with band energies, 7 runs (4 atoms, 108 k-points): from 5 s (bands at 20 k-points) to 8 s (bands at 320 k-points) on 4 vCPUs (Intel Xeon), summing to 46 s.", "BoltzTraP2, band interpolation and Boltzmann transport (4 atoms, 5 bands, 598 irreducible k-points): 33 s on 4 vCPUs (Intel Xeon).", "Together these used 5.3 vCPU-minutes."]}}